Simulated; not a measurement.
{"formula": "ZnSb2O4", "space_group": "P4_2/mbc", "property": "point defect", "of": {"defect": "O vacancy", "site": ["O", "8h", 0.138, 0.4043, 0]}, "method": {"name": "HSE06 supercell at one k-point, with the atoms held where r²SCAN left them after a search in PBEsol, and corrected for its size", "program": "VASP 6.6.1, with our DFT code for the band gap and the permittivities, and pydefect 0.10.1 for the correction", "known_error": "Seven anion vacancies' levels were 0.5 eV from measured ones on average."}, "notes": ["VASP then ran HSE06 on three of the defect's structures and on the perfect cell, with the atoms held. Those are the states that were stable in r²SCAN or might become so, and the hybrid hasn't tested any other charge. The valence-band top is the perfect cell's highest level, moved by r²SCAN's step from its k-point to the true top, and the gap of 3.6 eV is HSE06's by our DFT code. These values leave out spin–orbit coupling, which hardly changes the ground state's gap.", "The remaining notes are on the crystal's structure and ground state.", "The gap in r²SCAN is typically 20 to 30% too narrow, by our tests."], "caution": "Some of these results are doubtful; see the notes after them.", "values": {"host_band_gap_eV": 3.63, "stable_charges": [2, 0], "further_charges_may_be_stable": true, "transition_levels": [{"charges": "+2/0", "above_valence_band_eV": 2.23, "below_conduction_band_eV": 1.39}]}, "structure": {"cell": {"a": 8.559, "c": 5.949}, "sites": [["Zn", "4d", 0, 0.5, 0.25], ["Sb", "8h", 0.1633, 0.1782, 0], ["O", "8g", 0.1806, 0.6806, 0.25], ["O", "8h", 0.138, 0.4043, 0]], "relaxed_in": "r²SCAN", "starting_structure": "a measured one from the Crystallography Open Database"}, "ground_state": {"method": "r²SCAN", "program": "our DFT code", "energy_above_hull_meV_per_atom": 0, "magnetic_order": "none"}, "notes_on_the_results": {"notes": ["Charges from +2 to 0 were calculated, in a supercell of 56 atoms whose images lie 10.4 Å apart. There, at one mean-value k-point, away from Γ, VASP relaxed eight defect structures with PBEsol, and then, with r²SCAN, the best at each charge that the defect held. A relaxation stops, often at its first step in the second functional, once it is predicted to gain under 4 meV more in the first or 8 meV in the second, and that gain is counted. One that runs out of steps may have up to 50 meV left. The size correction (after Kumagai and Oba) uses a static permittivity of 10.3 to 11.8 by axis. Of two sites it is on the one that is lowest at a charge of +2, by 1.82 eV in PBEsol. Its other charges were started only there, and on another site its levels may differ.", "As the Fermi level rises through the gap, the defect's charge goes from +2 to 0. (+2/0) lies 2.23 eV above the valence-band top and 1.39 eV below the conduction-band bottom. It takes more than one electron at once (negative U), and there the charge +1 lies 0.17 eV higher. No negative state was found to be stable in the gap.", "Counting from the valence-band top, the study from r²SCAN's energies, in the same gap, has (+2/0) at 2.15 eV.", "At a charge of +2, its nearest Sb (at first 1.95 Å away) moves about 0.8 Å outwards, and its 2 nearest Zn (at first 2.07 Å away) move about 0.2 Å outwards. At a charge of 0, its nearest Sb (at first 1.95 Å away) moves about 0.3 Å inwards, and its 2 nearest Zn (at first 2.07 Å away) move by under 0.05 Å on average.", "No run was made at a negative charge, since the search stops where PBEsol shows no level of the defect's own for more electrons, so such a state isn't ruled out.", "HSE06 often makes so wide a gap too narrow, by a few tenths of an eV or, in the widest, by over 2 eV, so levels may lie further from one edge or both than is given, and one just inside the true gap may be missed.", "The remaining notes are on the crystal's structure and ground state.", "Learned potentials relaxed some other structures of this formula and put them higher, and DFT didn't calculate them, so one may still be lower."]}, "run_times": {"this_property": ["Our DFT code, r²SCAN single point (28 atoms, 24 k-points): 15 s on 4 vCPUs (AMD EPYC).", "Our DFT code, HSE06 single point with band energies (28 atoms, 16 k-points, bands at 2 k-points): 1.8 min on 16 vCPUs (AMD EPYC).", "Our DFT code, r²SCAN single point with band energies (28 atoms, 54 k-points, bands at 4 k-points): 21 s on 4 vCPUs (AMD EPYC).", "Our DFT code, r²SCAN DFPT Γ-point phonons, permittivity and Born charges with their ground state (28 atoms, 24 k-points, further k-points of its own for the field's response): 74 s on 16 vCPUs (AMD EPYC).", "pydefect, finite-size charge corrections, 9 runs: 2 to 3 s each on 4 vCPUs (AMD EPYC), summing to 19 s.", "Its runs, timed or not, include those on the perfect crystal, and the semilocal search for the defect's structures."]}}